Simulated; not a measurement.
{"formula": "CaLa14Al", "space_group": "P4/mmm", "property": "magnetic moments under pressure", "method": {"name": "r²SCAN, from cells of slightly less and more volume with the shape and atoms relaxed, at 0 K", "program": "dft", "known_error": "In our tests of r²SCAN on three strongly magnetic metals, the net moment's fall with pressure was within 12% of the measured one in two of them, but three times too small in YFe₂, and in 29 crystals whose d ln m/d ln V was 1 or more, another meta-GGA found no magnetic order in half, and typically differed by a factor of two in the rest."}, "caution": "The crystal's structure or ground state is in some doubt; see the notes after the results.", "structure": {"cell": {"a": 7.463, "c": 10.363}, "sites": [["Ca", "1a", 0, 0, 0], ["La", "1b", 0, 0, 0.5], ["La", "1d", 0.5, 0.5, 0.5], ["La", "2e", 0, 0.5, 0.5], ["La", "2f", 0, 0.5, 0], ["La", "8r", 0.265, 0.265, 0.2447], ["Al", "1c", 0.5, 0.5, 0]], "relaxed_in": "r²SCAN", "starting_structure": "a calculated one from the Alexandria database"}, "values": {"log_moment_slope_with_log_volume": 3.91, "hydrostatic_bulk_modulus_GPa": 22.7}, "ground_state": {"method": "r²SCAN", "program": "dft", "energy_above_hull_meV_per_atom": 44, "magnetic_order": "antiferromagnetic"}, "notes_on_the_results": {"notes": ["With 2% less and more volume (steps of 0.02 in ln V), and the shape and atoms relaxed, in the same magnetic order, the pressure changes by +0.46 and −0.44 GPa, which is a bulk modulus of 22.7 GPa. Each 1% of volume changes a by 0.37% and c by 0.26%.", "The integral of the spin density's size, which is 0.55 μB per atom, changes by −8.19% when squeezed and by +7.45% when stretched, so d ln m/d ln V is 3.91.", "The remaining notes are on the crystal's structure and ground state.", "Only some starts reach its moments, and DFT often gives such a metal moments that the real one lacks, so this one's may not be real."]}, "run_times": {"this_property": ["r²SCAN relaxation in a fixed cell, 7 runs (32 atoms, 100 k-points, spin-polarised): from 4.5 min to 9.8 min (both of those: 3 steps) on 16 vCPUs, summing to 49 min."]}}